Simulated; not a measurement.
{"title": "Zn(C₂H₅)₂(g) → ZnC₂H₅* + C₂H₅*, at the two atoms of one dimer (bare As and bare As) on GaAs(001)-c(4×4)β", "sort": "dissociative adsorption", "process": "epitaxy on GaAs from the vapour, or its doping, pretreatment or contamination", "equation": "Zn(C₂H₅)₂(g) → ZnC₂H₅* + C₂H₅*", "surface": "GaAs(001)-c(4×4)β: blocks of three As dimers on a whole layer of As. It is clean. The site is the two atoms of one dimer (As and As), which are bare. That dimer is the middle one of its block. In the equation, * marks a group on the surface.", "molecules": ["diethylzinc"], "series": [{"series": "dissociative adsorption, as the reaction changes (crystal: GaAs; face: (001)-c(4×4)β; cover of the other sites: none; at the two atoms of one dimer (bare As and bare As))", "what_changes": "the reaction", "here": "Zn(C₂H₅)₂(g) → ZnC₂H₅* + C₂H₅*"}, {"series": "dissociative adsorption, as the crystal changes (reaction: Zn(C₂H₅)₂(g) → ZnC₂H₅* + C₂H₅*; face: (001)-c(4×4)β; cover of the other sites: none; at the two atoms of one dimer (bare As and bare As))", "what_changes": "the crystal", "here": "GaAs"}, {"series": "dissociative adsorption, as the face changes (reaction: Zn(C₂H₅)₂(g) → ZnC₂H₅* + C₂H₅*; crystal: GaAs; cover of the other sites: none)", "what_changes": "the face", "here": "(001)-c(4×4)β, at the two atoms of one dimer (bare As and bare As)"}], "method": {"slab": "The slab has 8 atomic layers, and was built at the bulk's r²SCAN+rVV10 lattice constants. Its lowest two layers are held, as is the underside's ending of H on three dangling bonds in four. The top's reconstruction and cover were chosen, and weren't tested against others. For this record DFT relaxed all but the 28 held atoms of the slab's 74 (Ga₂₄As₃₈H₁₂), in a periodic cell of 11.30 by 11.30 Å at 90° (1.28 nm²) that is 30 Å high.", "dft": "Plane-wave PAW DFT in our DFT code, with a cutoff of 510 eV (around which the plane waves fade out), a 2×2 mesh of k-points shifted from Γ by 0.5 and 0.5 of a step, Gaussian smearing of 0.02 eV and a dipole correction. Each gas is one molecule in a box, at the same cutoff. Structures were converged on r²SCAN+rVV10's own forces, to 0.03 eV/Å unless a doubt says otherwise, by our optimiser, in which a learned potential only chooses the next point. Each energy is then a single point with a search for lower electronic states, magnetic ones included. The values in HSE06-D3(BJ), rev-vdW-DF2 and RPBE are such single points on r²SCAN+rVV10's structures, and not those methods' own minima or saddles. RPBE has no dispersion term, so can put a state that dispersion binds, as it does a large adsorbed molecule, far too high. The values on a finer k-mesh are single points on the same structures. VASP 6.6.1 repeated r²SCAN+rVV10's single points, with its own PAW datasets and a cutoff of 600 eV.", "search": "Paths were searched with the potential PET-MAD (PET-MAD-S 1.6, learned from r²SCAN without spin), with D3(BJ) added. From 2 choices of reacting atoms it relaxed 139 poses with the bonds half made, tried to climb from 28 of them to saddles, and drove the bonds from 26 other starts, and found 4 paths, repeats included. 3 of the lowest paths were then tried in DFT. The record gives one that runs downhill from the gas if there is one, and otherwise the lowest, preferring those without side reactions. Each saddle has a negative curvature in DFT, and was followed down on both sides. A lower path, or another reaction altogether, may exist. Any barrier between the gas and the path's start wasn't searched for in DFT. For the product, DFT also began from a like step's form, with this step's elements put in and relaxed on a learned potential.", "zero_point_terms": "They are harmonic, from the vibrations of 17 atoms at and around the reacting bonds, with all the others held. Each is for r²SCAN+rVV10's own states, and needn't suit a method whose value is between others. None is given for a value whose free molecule isn't wholly among those atoms.", "warnings": "The optimiser's points go through the program's interface for dynamics, which can warn of a trajectory's energy whenever the search jumps to an unrelated structure. A real change of electronic state at a given structure shows against its single point, and is then listed as a doubt."}, "known_errors": ["This sort of step missed our check against measurements. Against 3 measured activation energies of hydrides' and HCl's sticking on Si(001) and Ge(001), with zero-point terms added and the lowest of our mechanisms for each, r²SCAN+rVV10 was off by 0.33 eV on average (98% of their mean size), and too low in each. On the same structures the error was 0.26 eV (77%) in HSE06-D3(BJ), 0.21 eV (62%) in rev-vdW-DF2, 0.19 eV (57%) in RPBE. An apparent activation energy of sticking is only a rough measure of the saddle's energy from the gas.", "In 94 random steps of this kind, a second search with two to four times the tries found a path more than 0.1 eV lower, or one with no barrier, in 6, where barriers averaged 1.0 eV. Six slower ones hadn't ended, and neither search can find a mechanism that wasn't among its routes.", "On our structures, mostly of non-metals, VASP's single points repeated 133 of r²SCAN+rVV10's barriers to 0.008 eV on average (1% of their mean size), and 159 reaction energies to 0.012 eV (1%). A finer k-mesh moved such values by under 0.01 eV on average (under 1%), and by 0.17 eV at most.", "Energies are electronic ones, extrapolated to no smearing, with no zero-point, thermal or entropy terms and no spin–orbit coupling. They hold for this slab and coverage, and the slab's size wasn't varied for this case."], "doubts": ["Some of these results are doubtful; see the notes after them."], "reacting_bonds": {"site_and_mechanism": "ZnC₂H₅ goes to a surface As atom and C₂H₅ to the other", "bonds_to_form": ["Zn75–As6", "C76–As4"], "bonds_to_break": ["Zn75–C76"], "bonds_free_to_break_or_stay": ["As4–As6"]}, "outcome": "One saddle was found on the path. After that the atoms had to be dragged into the product's bonding, and fell out of it when they were let go, so the path's end is no minimum.", "values": [{"quantity": "barrier, for a part of the step", "definition": "The energy of the saddle less that of the adsorbed complex. The path itself starts 0.10 eV above the latter, and no barrier between those two was calculated.", "eV": {"r²SCAN+rVV10": 1.36, "HSE06-D3(BJ)": 1.46, "rev-vdW-DF2": 1.36, "RPBE": 1.25, "r²SCAN+rVV10 on a finer k-mesh": 1.36, "r²SCAN+rVV10 in VASP": 1.35}, "agreement": "The slab's 3 methods with dispersion span 0.10 eV, or 7% of r²SCAN+rVV10's value.", "zero_point_term_to_add_eV": {"r²SCAN+rVV10": -0.04}}, {"quantity": "saddle's energy from the gas, for a part of the step", "definition": "The energy of the saddle less that of the reactants apart. It's negative where the saddle lies below the gas's level.", "eV": {"r²SCAN+rVV10": 0.74, "HSE06-D3(BJ)": 0.68, "rev-vdW-DF2": 0.85, "RPBE": 1.68, "r²SCAN+rVV10 on a finer k-mesh": 0.74, "r²SCAN+rVV10 in VASP": 0.72}, "agreement": "The slab's 3 methods with dispersion agree on the sign, and span 0.17 eV, or 23% of r²SCAN+rVV10's value. RPBE, without dispersion, has the same sign as r²SCAN+rVV10."}, {"quantity": "adsorption energy", "definition": "The energy of the adsorbed complex less that of the reactants apart. It's negative where the gas binds, before it reacts. Only places near the reacting sites were searched.", "eV": {"r²SCAN+rVV10": -0.62, "HSE06-D3(BJ)": -0.77, "rev-vdW-DF2": -0.51, "RPBE": 0.43, "r²SCAN+rVV10 on a finer k-mesh": -0.62, "r²SCAN+rVV10 in VASP": -0.63}, "agreement": "The slab's 3 methods with dispersion agree on the sign, and span 0.26 eV, or 42% of r²SCAN+rVV10's value. RPBE, without dispersion, has the opposite sign to r²SCAN+rVV10."}, {"quantity": "reaction energy to the lowest product found", "definition": "The same equation's energy, to the lowest product found, which DFT relaxed from a form that this or a like step had reached. This case's series take this value. Its route or site, before it relaxed: ZnC₂H₅ goes to a surface As atom and C₂H₅ to the other. In it As4 is bonded to C76, As11 and As10; As6 is bonded to As14, As12 and Zn75; Zn75 is bonded to C83, As6, As8 and As13; C76 is bonded to H82, H81, C77 and As4.", "eV": {"r²SCAN+rVV10": -1.77, "HSE06-D3(BJ)": -2.04, "rev-vdW-DF2": -1.4, "RPBE": -0.29, "r²SCAN+rVV10 on a finer k-mesh": -1.77, "r²SCAN+rVV10 in VASP": -1.78}, "agreement": "The slab's 3 methods with dispersion agree on the sign, and span 0.64 eV, or 36% of r²SCAN+rVV10's value. RPBE, without dispersion, has the same sign as r²SCAN+rVV10."}], "notes": ["Where two minima follow each other on the path, the saddle between them wasn't located. They can differ in conformation or in bonding.", "No rate is given, since the barrier or the vibrations that were calculated don't support one."], "states": {"about": "All of these are r²SCAN+rVV10's, unless a key names another method. An atom's number is its place in the cell, and a bonded neighbour is any atom within about 1.3 times the sum of the covalent radii, which at a saddle can be a mere contact. Energies count from the surface before the step, with any arriving gas far away. An imaginary wavenumber is from DFT's curvature along a direction that the optimiser's model gave, so its size is a lower limit. Bader's charges are left out where their basins were doubtful, and on a slab with covalent bonds between like atoms, where their signs can mislead. Löwdin's are on another scale, and are too positive by the electrons that their orbitals miss, as their mean shows. A slab's gap and edges are those of the whole thin slab at its k-points, surface states and underside included, so they aren't the material's own. Those points omit Γ, so they can overstate even the slab's gap, and serve only to compare states. Where a molecule has no bound empty level, its LUMO is a state of its box. The dipole is the whole cell's, and is positive where its positive end is on top.", "in_order": [{"state": "the surface before the step", "is": "a minimum", "lengths_Å": {"As4–As6": 2.57}, "bonded_neighbours_Å": {"As4": "As10 2.50, As11 2.50, As6 2.57", "As6": "As12 2.50, As14 2.50, As4 2.57"}, "loewdin_charges_e": {"As4": 0.08, "As6": 0.08, "mean of all atoms": 0.03}, "gap_eV": {"r²SCAN+rVV10": 1.23, "HSE06-D3(BJ)": 1.66}, "band_edges_from_the_vacuum_eV": {"r²SCAN+rVV10": {"highest_filled": -5.29, "lowest_empty": -4.06}, "HSE06-D3(BJ)": {"highest_filled": -5.5, "lowest_empty": -3.84}}, "dipole_e_Å": -0.42}, {"state": "the arriving gas", "is": "a molecule of ZnC₄H₁₀", "lengths_Å": {"Zn75–C76": 1.93}, "bonded_neighbours_Å": {"Zn75": "C83 1.93, C76 1.93", "C76": "H82 1.10, H81 1.10, C77 1.53, Zn75 1.93"}, "loewdin_charges_e": {"Zn75": 1.12, "C76": -0.78, "mean of all atoms": 0.04}, "homo_lumo_gap_eV": {"r²SCAN+rVV10": 5.11, "HSE06-D3(BJ)": 5.47}}, {"state": "the adsorbed complex", "is": "a minimum off the path, the lowest that was found with the gas whole, which may lie at another site", "energy_eV": -0.62, "lengths_Å": {"Zn75–C76": 1.94, "Zn75–As4": 3.23, "H82–As2": 3.01}, "bonded_neighbours_Å": {"As2": "As8 2.48, As10 2.48, As3 2.59", "As4": "As10 2.50, As11 2.50, As6 2.58", "Zn75": "C76 1.94, C83 1.94", "C76": "H82 1.10, H81 1.10, C77 1.53, Zn75 1.94", "H82": "C76 1.10"}, "loewdin_charges_e": {"As2": 0.09, "As4": 0.03, "Zn75": 1.14, "C76": -0.76, "H82": 0.15, "mean of all atoms": 0.03}, "gap_eV": {"r²SCAN+rVV10": 1.17, "HSE06-D3(BJ)": 1.61}, "dipole_e_Å": -0.37}, {"state": "the path's start", "is": "a minimum", "energy_eV": -0.51, "lengths_Å": {"Zn75–As6": 5.03, "C76–As4": 3.78, "Zn75–C76": 1.95, "As4–As6": 2.57}}, {"state": "intermediate 1", "is": "a minimum", "energy_eV": -0.42, "lengths_Å": {"Zn75–As6": 3.24, "C76–As4": 3.63, "Zn75–C76": 1.94, "As4–As6": 2.57}}, {"state": "the saddle", "is": "a saddle", "energy_eV": 0.74, "lengths_Å": {"Zn75–As6": 2.44, "C76–As4": 2.36, "Zn75–C76": 2.26, "As4–As6": 2.53}, "angles_deg": {"C76–Zn75–As6": 91, "As4–As6–Zn75": 67, "Zn75–C76–As4": 73, "As6–As4–C76": 87}, "imaginary_wavenumber_per_cm": 186, "bonded_neighbours_Å": {"As4": "C76 2.36, As6 2.53, As11 2.59, As10 2.89, Zn75 2.75", "As6": "Zn75 2.44, As12 2.49, As14 2.49, As4 2.53", "Zn75": "C83 1.94, C76 2.26, As6 2.44, As4 2.75", "C76": "H82 1.09, H81 1.11, C77 1.52, Zn75 2.26, As4 2.36"}, "loewdin_charges_e": {"As4": 0.13, "As6": -0.12, "Zn75": 1.22, "C76": -0.58, "mean of all atoms": 0.03}, "gap_eV": {"r²SCAN+rVV10": 0.89, "HSE06-D3(BJ)": 1.31}, "dipole_e_Å": 0.05}, {"state": "intermediate 2", "is": "a minimum", "energy_eV": -0.23, "lengths_Å": {"Zn75–As6": 3.61, "C76–As4": 2.02, "Zn75–C76": 5.46, "As4–As6": 2.51}, "other_bonds_since_the_reactants": "As3–Zn75 formed, and As4–As10 parted"}, {"state": "the path's end", "is": "no minimum, but the point to which the atoms were dragged", "energy_eV": -0.16, "lengths_Å": {"Zn75–As6": 2.94, "C76–As4": 2.01, "Zn75–C76": 4.93, "As4–As6": 2.52}, "other_bonds_since_the_reactants": "As3–Zn75 formed, and As4–As10 parted"}]}, "structures": {"about": "Positions in Å of the reacting groups and the atoms that hold them, with the vacuum along +z. The slab is periodic in its plane, so two bonded atoms may be printed a cell apart. The minima and saddles are r²SCAN+rVV10's.", "the path's start": "As4 6.19 6.22 16.74; As6 8.01 8.03 16.74; As10 7.18 4.41 15.31; As11 4.41 7.18 15.27; As12 9.80 7.06 15.29; As14 7.06 9.81 15.27; Zn75 10.02 4.44 19.63; C76 8.37 5.47 19.73; C77 7.12 4.65 20.05; H78 6.22 5.26 20.08; H79 6.95 3.86 19.30; H80 7.20 4.15 21.02; H81 8.50 6.26 20.48; H82 8.24 6.01 18.78; C83 11.66 3.43 19.85; C84 11.80 2.10 19.10; H85 12.73 1.58 19.37; H86 10.97 1.42 19.31; H87 11.83 2.24 18.02; H88 12.50 4.09 19.58; H89 11.76 3.26 20.93", "the saddle": "As4 6.27 6.55 17.14; As6 8.12 8.17 16.58; As10 7.08 4.42 15.38; As11 4.40 7.26 15.50; As12 9.83 7.01 15.19; As14 7.00 9.96 15.25; Zn75 8.01 7.65 18.96; C76 5.77 7.96 18.97; C77 5.18 7.04 20.03; H78 4.56 7.60 20.73; H79 4.55 6.28 19.57; H80 5.95 6.52 20.60; H81 6.31 8.82 19.41; H82 4.98 8.47 18.41; C83 8.92 6.95 20.53; C84 8.95 5.42 20.58; H85 9.45 5.07 21.49; H86 7.95 4.98 20.57; H87 9.50 5.00 19.73; H88 9.94 7.36 20.54; H89 8.40 7.36 21.40"}, "notes_on_the_results": {"doubts": ["By intermediate 2, As4–As10 parted too. The equation doesn't show that, and the energies include it."]}, "run_times": ["relaxations with the learned potential PET-MAD and D3(BJ) (74 atoms): 26 s on 8 vCPUs (AMD EPYC).", "search for the step's paths with the learned potential PET-MAD and D3(BJ) (89 atoms): 3,778 s on 16 vCPUs (AMD EPYC).", "r²SCAN+rVV10 relaxation in our DFT code, with the learned potential PET-MAD choosing the steps, 12 runs (74 to 89 atoms): 59 to 1,308 s each on 16 vCPUs (AMD EPYC, AMD EPYC 9755, Intel Xeon).", "r²SCAN+rVV10 single point in our DFT code, with a search for lower electronic states, 17 runs (74 to 89 atoms): 150 to 633 s each on 16 vCPUs (AMD EPYC, AMD EPYC 9755, Intel Xeon).", "r²SCAN+rVV10 relaxation of a molecule in our DFT code, with the learned potential PET-MAD choosing the steps (15 atoms): 31 s on 8 vCPUs (AMD EPYC).", "r²SCAN+rVV10 single point of a molecule in our DFT code, with a search for lower electronic states, 2 runs (15 atoms): 25 to 69 s each on 8 vCPUs (AMD EPYC, Intel Xeon).", "r²SCAN+rVV10 search for saddles and their ends in our DFT code, with the learned potential PET-MAD choosing the steps (89 atoms): 5,174 s on 16 vCPUs (AMD EPYC).", "search for the lowest product with the learned potential PET-MAD and D3(BJ), 2 runs (89 atoms): 178 to 217 s each on 16 vCPUs (Intel Xeon).", "rev-vdW-DF2 single point in our DFT code, with a search for lower electronic states, 2 runs (74 to 89 atoms): 109 to 197 s each on 16 vCPUs (AMD EPYC, AMD EPYC 9755).", "RPBE single point in our DFT code, with a search for lower electronic states, 2 runs (74 to 89 atoms): 70 to 169 s each on 16 vCPUs (AMD EPYC, AMD EPYC 9755).", "HSE06-D3(BJ) single point in our DFT code, with a search for lower electronic states (89 atoms): 26 s on one H100.", "ωB97M-V single point in our DFT code, with a search for lower electronic states (89 atoms): 71 s on one H100.", "r²SCAN+rVV10 single point in our DFT code, with a search for lower electronic states, 2 runs (74 to 89 atoms): 271 to 400 s each on 32 vCPUs (AMD EPYC 9755, Intel Xeon).", "rev-vdW-DF2 single point of a molecule in our DFT code, with a search for lower electronic states (15 atoms): 20 s on 8 vCPUs (AMD EPYC).", "RPBE single point of a molecule in our DFT code, with a search for lower electronic states (15 atoms): 10 s on 8 vCPUs (AMD EPYC).", "HSE06-D3(BJ) single point of a molecule in our DFT code, with a search for lower electronic states (15 atoms): 30 s on 8 vCPUs (AMD EPYC).", "HSE06-D3(BJ) single point in our DFT code, with a search for lower electronic states (74 atoms): 862 s on 16 vCPUs (AMD EPYC).", "rev-vdW-DF2 single points on 2 structures in our DFT code, with a search for lower electronic states (89 atoms): 500 s on 16 vCPUs (Intel Xeon).", "RPBE single points on 2 structures in our DFT code, with a search for lower electronic states (89 atoms): 329 s on 16 vCPUs (AMD EPYC).", "HSE06-D3(BJ) single points on 2 structures in our DFT code, with a search for lower electronic states (89 atoms): 1,587 s on 16 vCPUs (AMD EPYC).", "r²SCAN+rVV10 single points on 2 structures in our DFT code, with a search for lower electronic states (89 atoms): 867 s on 32 vCPUs (AMD EPYC 9755).", "r²SCAN+rVV10 force constants by finite differences in our DFT code, 3 runs (74 to 89 atoms): 1,008 to 2,703 s each on 16 vCPUs (Intel Xeon).", "r²SCAN+rVV10 force constants by finite differences in our DFT code (15 atoms): 206 s on 8 vCPUs (AMD EPYC)."]}